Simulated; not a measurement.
{"formula": "Ca5Se4S", "space_group": "Immm", "property": "refractive index and optical absorption", "method": {"name": "r²SCAN+rVV10 by independent particles, moved to HSE06's gap, without excitons, local fields, phonons or spin–orbit coupling", "program": "dft", "known_error": "In our tests on 54 crystals with direct gaps over 1.2 eV, it missed the refractive index measured below the gap by 3% on average, while Abbe numbers were about a quarter too high, and absorption near the edge was often only half the measured."}, "notes": ["The onsets share the error of HSE06's gap. In our tests on 150 semiconductors to which it gave 1 to 4 eV, HSE06 missed the measured gap by 0.3 eV on average, and was up to about 1 eV too narrow in ionic ones.", "Coordinates of k are in the reciprocal axes of the conventional cell.", "The remaining notes are on the crystal's structure and ground state.", "The gap in r²SCAN+rVV10 is typically 20 to 30% too narrow, by our tests."], "caution": "Some of these results are doubtful; see the notes after them.", "structure": {"cell": {"a": 4.141, "b": 5.866, "c": 20.731}, "sites": [["Ca", "2a", 0, 0, 0], ["Ca", "4i", 0, 0, 0.2008], ["Ca", "4i", 0, 0, 0.4041], ["Se", "4j", 0.5, 0, 0.0995], ["Se", "4j", 0.5, 0, 0.3017], ["S", "2d", 0.5, 0, 0.5]], "relaxed_in": "r²SCAN+rVV10", "starting_structure": "a calculated one from the Alexandria database"}, "values": {"refractive_index_at_long_wavelengths": 2.23, "electronic_permittivity": 4.96, "refractive_index_at_589_nm": 2.33, "birefringence_at_long_wavelengths": 0.001, "birefringence_at_589_nm": 0.002, "abbe_number": 16, "onset_of_direct_absorption_at_1_per_μm_eV": 3.93, "onset_above_band_gap_eV": 0.94, "onset_of_direct_absorption_at_10_per_μm_eV": 4.05, "direct_absorption_at_589_nm_per_μm": 0, "efficiency_of_an_ideal_solar_cell_0.5_μm_thick_by_direct_absorption_percent": 0.1}, "ground_state": {"method": "r²SCAN+rVV10", "program": "dft", "energy_above_hull_meV_per_atom": 6, "magnetic_order": "none"}, "notes_on_the_results": {"notes": ["Every transition is moved up by 0.55 eV, which makes the least direct gap 3.28 eV, as in HSE06. The band gap in HSE06 is 2.99 eV, and without phonons nothing is absorbed between the two.", "The transition across r²SCAN+rVV10's least direct gap, at a point near k = (0, 0, 0.83), is forbidden or nearly so: its Kane energy 2|p|²/m is under 0.01 eV. The first transition at that point whose mean Kane energy is 1 eV or more lies 0.68 eV higher.", "Direct absorption that is under 1 per μm, but can still matter in a thick piece, begins at the least direct gap of 3.28 eV.", "The polarisations' onsets lie close together: their spread, from where one reaches 1 per μm to where all do, is 0.04 eV.", "Up to 10 eV, the mean ε₂, smoothed, has a peak of 7.9 at 6.8 eV.", "Sunlight (AM1.5G) offers 1.9 mA/cm² above the band gap of 2.99 eV, of which a film 500 nm thick on a mirror, with no reflection at its front, absorbs 0.0 by direct transitions. With only the radiative loss of a perfect absorber with that gap, a film's efficiency would be 0.1%.", "Spin–orbit coupling, which is left out, narrows the least direct gap by 0.13 eV, and may move the onsets by as much."]}, "run_times": {"this_property": ["HSE06 single point with band energies (10 atoms, 48 k-points, bands at 1 k-point): 33 s on 16 vCPUs (AMD EPYC).", "r²SCAN+rVV10 single point with independent-particle optics, 2 runs (10 atoms, 60 k-points): 21 s (1 k-point for the optics, 46 empty bands) and 7.2 min (72 empty bands) on 4 vCPUs (AMD EPYC).", "Together these used 39 vCPU-minutes."]}}